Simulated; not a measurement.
{"material": "amorphous SiO₂/largely crystalline HfO₂ with an oxide layer of 75% Tc and 25% B", "family": "dipole layers between amorphous silica and largely crystalline hafnia", "design": {"dopant": "B", "codopant": "Tc", "share": 75}, "added_cations_1e14_per_cm2": {"B": 1.81, "Tc": 5.44}, "method": "Learned potentials made this structure. NEP89 quenched the two films, and PET-MAD relaxed them, and then, with every mass set to 25 u, melted the middle of the stack at 5000 K, held it at 3200 K for 4.5 ps, cooled it to 1400 K in 9 ps and then to 100 K, and relaxed it. r²SCAN at 500 eV (PAW, Γ point, dipole correction) then relaxed it for up to 12 steps, towards 0.12 eV/Å. Atoms tagged 0 stayed where the potentials put them, and those tagged 2 moved as one body. The undoped stacks' and crystalline oxides' values were calculated beforehand in the DFT code, with the same PAW files. A threshold shift is the vacuum step of a blank, which is the same stack with a layer of HfO₂, less this stack's. In trials with Tc alone, no chain of bonds joined the silica to the hafnia in 8 of 11 cells. The shift of such a cell is that of two separate faces with the oxide between them, and not of a bonded gate stack.", "check_against_measurements": "This method missed its check: for six elements, differences between mean shifts were 0.32 V off, where 0.25 was allowed and predicting no change gives 0.44. That supports a large change's direction, and not its size. The other quantities are unchecked. No measured shift was compared for B. No measured shift was compared for Tc.", "limits": "There is no silicon channel, gate metal or fixed charge, and the layer was put at the interface by hand. The potentials have no explicit long-range electrostatics. PET-MAD's energies favour large dipoles more than r²SCAN's do, so it probably exaggerates differences between layers. The slab's free faces can set its gap. The melt's height is fixed by an assumed volume for each oxide, which the added thickness mostly repeats.", "note": "This is one small glass. Its step scatters from glass to glass by 0.6 to 1.2 V, depending on the layer, so only the mean of many is a prediction. A state's shares are as the DFT code divides it among the atoms, and another division would give other shares.", "zero_of_the_shifts": "The blank only adds HfO₂ to HfO₂, which should shift nothing, yet its vacuum step lies 0.26 ± 0.05 V from that of the stack with no layer, for an unknown cause. So the zero of these shifts is unsure by about that much, and those from the blank were mostly more negative than the measured ones.", "r2SCAN": {"vacuum_step_hafnia_less_silica_eV": -0.745, "slab_gap_eV": 0.8, "highest_filled_state_shares": {"Si": 0.0, "O": 0.94, "Hf": 0.04, "Tc": 0.01, "B": 0.02}, "lowest_empty_state_shares": {"Si": 0.01, "O": 0.5, "Hf": 0.0, "Tc": 0.49, "B": 0.01}, "threshold_shift_V": -0.728, "largest_force_left_eV_per_angstrom": 0.103, "dopants": {"B": {"effective_coordination_number": 2.85, "oxygen_bond_angstrom": 1.363, "share_of_its_oxygens_on_Si": 0.17, "share_of_its_oxygens_on_Hf": 0.67}, "Tc": {"effective_coordination_number": 3.9, "oxygen_bond_angstrom": 1.723, "share_of_its_oxygens_on_Si": 0.08, "share_of_its_oxygens_on_Hf": 0.33}}, "Si_O_Si_bridges": 46, "oxygens_on_one_Si": 4, "O_O_bonds": 0}, "structure_from_the_learned_potentials": {"cell_angstrom": [10.5, 10.5, 31.0], "elements": "Si Si O O O O O Si O O Si O O O Si O O O Si O O Si Si O O O O Si O O O O Si O Si O Si O Si O O O O O Si O Si Si Si O O Si Si O O O O O O Si O O O O O Si O Si Si O Si O O O O Hf O Hf Hf Hf O O O O O O Hf Hf Hf O O O Hf Hf Hf O O O O O Hf O O O O Hf Hf O O Hf O Hf O O O Hf Hf O O O Hf Hf O O Hf O Hf Hf O Hf O Hf O O O O O O O O O O O O O O O O O O O O O O O O O Tc O Tc B O O Tc Tc O O O Tc O B O Tc O O O", "tags": "00011101010000001100100100011011000111101101111110000000010110110001011022212212211211211212211211212222111122221212121212111122212211111111222211111111111111111111111111111111", "positions_angstrom": [[7.484, 8.54, 6.014], [7.099, 0.85, 6.002], [1.597, 6.34, 5.671], [10.338, 8.378, 10.974], [5.466, 4.55, 11.839], [2.576, 3.916, 14.924], [4.735, 9.194, 8.68], [3.585, 9.374, 11.57], [6.748, 2.186, 5.136], [10.385, 0.612, 10.964], [2.865, 2.581, 6.138], [6.34, 3.605, 7.246], [8.898, 7.745, 6.06], [1.711, 3.65, 5.702], [1.023, 4.974, 6.313], [5.766, 0.5, 6.902], [1.544, 7.395, 12.753], [8.079, 4.203, 11.61], [5.43, 6.338, 5.777], [4.28, 2.982, 5.498], [6.404, 2.233, 11.065], [6.027, 9.98, 8.152], [9.657, 0.68, 7.832], [10.428, 3.175, 11.202], [5.428, 6.012, 7.392], [2.886, 7.628, 7.628], [1.308, 4.886, 7.915], [0.588, 7.04, 11.519], [1.348, 6.425, 10.191], [9.919, 5.189, 6.121], [6.634, 0.241, 9.44], [3.093, 5.484, 12.237], [6.574, 5.019, 8.029], [10.076, 2.051, 8.627], [5.82, 3.424, 5.705], [1.851, 1.95, 9.96], [5.603, 0.951, 10.474], [3.474, 6.592, 14.6], [3.898, 4.27, 11.631], [6.456, 7.503, 5.347], [4.38, 1.5, 9.6], [9.738, 4.977, 9.586], [7.07, 8.876, 7.562], [4.007, 8.016, 12.349], [6.643, 3.847, 11.0], [6.553, 4.588, 9.56], [9.573, 4.554, 11.143], [3.077, 6.886, 13.094], [9.613, 9.752, 10.536], [3.097, 2.569, 7.738], [2.08, 8.963, 5.542], [1.762, 10.338, 6.372], [2.645, 7.499, 6.023], [8.332, 1.097, 7.022], [2.472, 10.2, 7.816], [7.482, 9.965, 5.202], [10.321, 6.966, 8.072], [4.93, 10.326, 11.447], [4.007, 6.961, 5.334], [0.498, 5.807, 8.973], [4.67, 5.01, 16.73], [2.395, 1.121, 5.618], [9.426, 9.964, 8.928], [3.542, 3.94, 10.077], [0.201, 0.15, 6.702], [9.241, 6.435, 6.95], [7.943, 5.784, 7.642], [0.269, 1.977, 10.163], [3.154, 8.936, 8.55], [2.809, 8.977, 10.158], [3.195, 2.531, 9.324], [5.884, 4.93, 5.049], [5.555, 4.183, 23.934], [5.557, 7.684, 23.928], [8.083, 0.69, 24.128], [7.771, 5.967, 20.218], [8.08, 7.688, 24.125], [4.298, 0.683, 25.511], [0.641, 0.698, 21.755], [9.548, 4.186, 25.523], [2.828, 7.68, 24.118], [4.127, 5.583, 21.412], [9.1, 4.49, 20.802], [0.308, 0.696, 23.93], [3.042, 6.51, 18.303], [1.193, 6.009, 22.173], [4.3, 4.181, 25.517], [8.023, 2.644, 20.597], [0.621, 8.89, 16.236], [5.588, 2.435, 25.891], [6.456, 7.588, 20.281], [0.304, 4.184, 23.94], [9.549, 7.687, 25.512], [2.551, 6.155, 20.152], [0.43, 4.025, 21.67], [3.149, 2.429, 25.946], [0.289, 2.38, 18.734], [4.594, 2.006, 21.609], [0.34, 9.438, 25.874], [1.538, 4.442, 20.122], [1.717, 9.434, 24.407], [0.306, 7.682, 23.93], [2.832, 0.686, 24.121], [3.15, 9.431, 25.932], [9.744, 2.155, 21.433], [7.905, 9.184, 20.653], [5.483, 4.137, 21.829], [6.593, 5.853, 22.243], [8.399, 5.942, 25.945], [9.552, 0.687, 25.515], [5.559, 0.694, 23.932], [1.713, 2.434, 24.42], [3.132, 2.59, 18.843], [5.588, 9.434, 25.879], [1.599, 2.461, 22.314], [6.965, 5.936, 24.417], [2.536, 9.272, 19.44], [8.08, 4.187, 24.137], [6.59, 4.184, 20.128], [3.15, 5.936, 25.943], [5.2, 7.524, 21.807], [6.967, 9.438, 24.415], [4.042, 1.337, 14.914], [8.18, 1.756, 18.763], [2.721, 5.916, 16.41], [6.977, 2.762, 22.304], [4.297, 7.681, 25.507], [1.712, 5.931, 24.419], [8.401, 9.437, 25.943], [0.231, 7.886, 21.824], [0.339, 5.938, 25.891], [6.964, 2.437, 24.422], [9.631, 9.769, 21.465], [9.42, 8.094, 16.901], [6.511, 9.257, 22.226], [1.646, 1.464, 13.751], [8.881, 7.353, 21.237], [1.497, 9.387, 22.366], [8.376, 6.644, 18.502], [3.663, 7.952, 20.618], [8.401, 2.436, 25.951], [5.588, 5.935, 25.883], [0.34, 2.433, 25.894], [2.829, 4.182, 24.134], [9.309, 9.338, 14.188], [4.184, 9.759, 22.304], [1.453, 9.75, 14.58], [1.574, 4.43, 17.227], [4.518, 10.39, 19.881], [7.474, 0.204, 16.46], [7.26, 4.91, 15.607], [8.965, 2.436, 16.104], [10.115, 0.196, 17.093], [6.216, 2.675, 16.833], [1.192, 7.776, 20.054], [2.517, 10.22, 12.451], [3.531, 2.858, 12.434], [7.945, 9.808, 13.286], [8.308, 9.021, 18.76], [5.154, 0.371, 21.44], [8.696, 7.908, 18.006], [5.136, 3.551, 14.386], [6.653, 8.828, 13.69], [3.078, 2.473, 14.167], [1.726, 2.808, 17.93], [6.906, 0.643, 20.766], [8.243, 9.701, 11.451], [1.252, 7.072, 16.003], [8.676, 1.151, 17.138], [2.0, 9.269, 17.602], [1.862, 0.016, 13.604], [10.088, 5.832, 12.004], [5.86, 4.035, 15.89], [1.654, 0.329, 20.123], [7.557, 0.898, 13.647], [1.878, 1.797, 16.568]]}, "structure_after_r2SCAN": {"cell_angstrom": [10.5, 10.5, 31.0], "elements": "Si Si O O O O O Si O O Si O O O Si O O O Si O O Si Si O O O O Si O O O O Si O Si O Si O Si O O O O O Si O Si Si Si O O Si Si O O O O O O Si O O O O O Si O Si Si O Si O O O O Hf O Hf Hf Hf O O O O O O Hf Hf Hf O O O Hf Hf Hf O O O O O Hf O O O O Hf Hf O O Hf O Hf O O O Hf Hf O O O Hf Hf O O Hf O Hf Hf O Hf O Hf O O O O O O O O O O O O O O O O O O O O O O O O O Tc O Tc B O O Tc Tc O O O Tc O B O Tc O O O", "tags": "00011101010000001100100100011011000111101101111110000000010110110001011022212212211211211212211211212222111122221212121212111122212211111111222211111111111111111111111111111111", "positions_angstrom": [[7.484, 8.54, 6.014], [7.099, 0.85, 6.002], [1.597, 6.34, 5.671], [10.244, 8.354, 10.916], [5.453, 4.591, 11.824], [2.228, 4.084, 14.799], [4.735, 9.194, 8.68], [3.559, 9.457, 11.552], [6.748, 2.186, 5.136], [10.376, 0.595, 10.943], [2.865, 2.581, 6.138], [6.34, 3.605, 7.246], [8.898, 7.745, 6.06], [1.711, 3.65, 5.702], [1.023, 4.974, 6.313], [5.766, 0.5, 6.902], [1.503, 7.509, 12.659], [8.063, 4.246, 11.614], [5.43, 6.338, 5.777], [4.28, 2.982, 5.498], [6.409, 2.271, 11.05], [6.027, 9.98, 8.152], [9.657, 0.68, 7.832], [10.382, 3.159, 11.204], [5.428, 6.012, 7.392], [2.886, 7.628, 7.628], [1.308, 4.886, 7.915], [0.55, 7.058, 11.473], [1.34, 6.442, 10.168], [9.919, 5.189, 6.121], [6.616, 0.282, 9.419], [3.104, 5.596, 12.213], [6.574, 5.019, 8.029], [10.076, 2.051, 8.627], [5.82, 3.424, 5.705], [1.841, 1.993, 9.968], [5.593, 1.002, 10.454], [3.26, 6.775, 14.595], [3.879, 4.358, 11.613], [6.456, 7.503, 5.347], [4.367, 1.565, 9.609], [9.738, 4.972, 9.587], [7.07, 8.876, 7.562], [3.977, 8.114, 12.347], [6.631, 3.884, 11.0], [6.544, 4.611, 9.558], [9.563, 4.557, 11.146], [3.01, 7.002, 13.055], [9.58, 9.755, 10.504], [3.097, 2.569, 7.738], [2.08, 8.963, 5.542], [1.762, 10.338, 6.372], [2.645, 7.499, 6.023], [8.332, 1.097, 7.022], [2.472, 10.2, 7.816], [7.482, 9.965, 5.202], [10.321, 6.966, 8.072], [4.932, 10.368, 11.422], [4.007, 6.961, 5.334], [0.491, 5.802, 8.967], [4.176, 5.396, 16.767], [2.395, 1.121, 5.618], [9.399, 9.961, 8.903], [3.512, 4.011, 10.058], [0.201, 0.15, 6.702], [9.241, 6.435, 6.95], [7.943, 5.784, 7.642], [0.259, 1.977, 10.163], [3.154, 8.936, 8.55], [2.793, 9.017, 10.149], [3.178, 2.586, 9.326], [5.884, 4.93, 5.049], [4.678, 4.544, 23.604], [4.681, 8.044, 23.598], [7.206, 1.051, 23.799], [6.922, 6.301, 19.901], [7.203, 8.049, 23.796], [3.422, 1.044, 25.182], [-0.23, 1.058, 21.418], [8.672, 4.547, 25.194], [1.952, 8.041, 23.789], [3.28, 5.916, 21.146], [8.247, 4.835, 20.464], [-0.569, 1.057, 23.6], [2.304, 6.828, 18.137], [0.333, 6.371, 21.861], [3.423, 4.542, 25.187], [7.172, 2.975, 20.258], [0.057, 9.1, 15.945], [4.712, 2.796, 25.562], [5.604, 7.943, 19.938], [-0.572, 4.544, 23.611], [8.672, 8.047, 25.182], [1.68, 6.49, 19.955], [-0.449, 4.374, 21.36], [2.272, 2.79, 25.616], [-0.362, 2.694, 18.405], [3.757, 2.362, 21.289], [-0.536, 9.799, 25.545], [0.661, 4.796, 19.815], [0.84, 9.795, 24.077], [-0.57, 8.043, 23.6], [1.956, 1.047, 23.791], [2.273, 9.792, 25.603], [8.876, 2.528, 21.139], [7.046, 9.556, 20.264], [4.628, 4.435, 21.49], [5.752, 6.185, 21.908], [7.522, 6.302, 25.615], [8.675, 1.048, 25.185], [4.683, 1.054, 23.602], [0.836, 2.794, 24.09], [2.468, 3.031, 18.806], [4.712, 9.795, 25.549], [0.732, 2.814, 21.982], [6.088, 6.297, 24.087], [1.715, 9.599, 19.211], [7.204, 4.548, 23.808], [5.74, 4.51, 19.799], [2.274, 6.297, 25.613], [4.382, 7.82, 21.489], [6.091, 9.799, 24.086], [3.814, 1.675, 15.104], [7.646, 1.931, 18.537], [2.175, 6.22, 16.274], [6.139, 3.111, 21.98], [3.421, 8.042, 25.177], [0.836, 6.292, 24.09], [7.525, 9.798, 25.614], [-0.66, 8.259, 21.506], [-0.538, 6.299, 25.561], [6.088, 2.798, 24.092], [8.757, 10.123, 21.124], [8.91, 8.308, 16.734], [5.582, 9.656, 21.847], [1.574, 1.615, 13.618], [7.991, 7.722, 20.917], [0.621, 9.749, 22.034], [7.592, 6.93, 18.191], [2.801, 8.304, 20.422], [7.524, 2.797, 25.621], [4.712, 6.296, 25.554], [-0.536, 2.794, 25.564], [1.952, 4.543, 23.804], [9.035, 9.5, 14.156], [3.246, 10.226, 22.006], [1.116, 9.933, 14.355], [1.013, 4.682, 16.936], [3.688, 10.732, 19.547], [6.884, 0.674, 16.131], [6.71, 5.574, 15.496], [8.481, 2.855, 15.928], [9.531, 0.475, 16.716], [5.938, 3.296, 16.855], [0.337, 8.119, 19.762], [2.508, 10.347, 12.403], [3.474, 2.956, 12.405], [7.684, 9.804, 13.157], [7.573, 9.3, 18.416], [4.298, 0.708, 21.106], [8.03, 8.169, 17.732], [4.723, 3.928, 14.401], [6.498, 8.684, 13.495], [2.912, 2.688, 14.138], [1.147, 3.11, 17.75], [6.074, 1.022, 20.412], [8.173, 9.72, 11.376], [0.75, 7.309, 15.63], [8.147, 1.501, 16.863], [1.371, 9.526, 17.335], [1.718, 0.162, 13.466], [10.104, 5.827, 11.998], [5.425, 4.571, 15.875], [0.801, 0.679, 19.793], [7.106, 0.847, 13.44], [1.471, 2.031, 16.482]]}, "run_times": ["melt and quench of 2 cells with the learned potential PET-MAD, 64 runs (176 atoms): 3,810 to 7,221 s each on 4 vCPUs (AMD EPYC).", "r²SCAN relaxation, 127 runs (176 atoms): 197 to 989 s each on 16 vCPUs (AMD EPYC, Intel Xeon).", "HSE06 single point, 3 runs (176 atoms): 1,290 to 1,454 s each on 16 vCPUs (AMD EPYC, Intel Xeon)."]}